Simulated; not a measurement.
{"formula": "Sr3CrN4", "space_group": "Pnma", "property": "Bader charges", "method": {"name": "r²SCAN, with Bader's analysis of the density", "program": "our DFT code", "known_error": "In our tests on over 100 crystals, our DFT code's and VASP's mean charges of an element differed by 0.01 e in the median, and by about 0.3 e at most, in perchlorates, where our DFT code's match a calculation with all the electrons."}, "notes": ["A Bader charge is not an oxidation state: in a salt it's usually smaller, and in an alloy it also counts how the atoms share the space.", "Our own script averages the atoms' charges, and gives any maximum of the density on a bond between two like atoms of a non-metal or metalloid to those atoms.", "The remaining notes are on the crystal's structure and ground state.", "The gap in r²SCAN is typically 20 to 30% too narrow, by our tests."], "caution": "The crystal's structure or ground state is in some doubt; see the notes after the results.", "values": {"mean_charges_e": {"Sr": 1.48, "Cr": 1.73, "N": -1.54}, "mean_basin_volumes_Å3": {"Sr": 17.0, "Cr": 7.6, "N": 16.7}}, "structure": {"cell": {"a": 7.412, "b": 8.874, "c": 7.617}, "sites": [["Sr", "4c", 0.1513, 0.25, 0.0693], ["Sr", "8d", 0.0518, 0.5441, 0.2818], ["Cr", "4c", 0.2171, 0.25, 0.5127], ["N", "4c", 0.0014, 0.25, 0.4264], ["N", "4c", 0.2013, 0.25, 0.7425], ["N", "8d", 0.1709, 0.5866, 0.9513]], "relaxed_in": "r²SCAN", "starting_structure": "a calculated one from the Alexandria database"}, "ground_state": {"method": "r²SCAN", "program": "our DFT code", "energy_above_hull_meV_per_atom": 38, "magnetic_order": "none"}, "notes_on_the_results": {"notes": ["The remaining notes are on the crystal's structure and ground state.", "The crystal lies 38 meV per atom above another structure of this formula, a measured one (COD 8100364) in space group Pbca."]}, "run_times": {"this_property": ["Our DFT code, r²SCAN single point with Bader charges (32 atoms, 96 k-points): 26 s on 16 vCPUs (Intel Xeon)."]}}